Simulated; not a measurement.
{"formula": "YAlTe3", "space_group": "Ama2", "property": "band gap", "method": {"name": "HSE06, without phonons or spin–orbit coupling, but for the values that name the coupling", "program": "dft", "known_error": "In our tests on 150 semiconductors to which it gave 1 to 4 eV, HSE06 missed the measured gap by 0.3 eV on average, and was up to about 1 eV too narrow in ionic ones."}, "notes": ["The change that spin–orbit coupling makes to the gap is from HSE06 made self-consistent with it.", "In our tests on 16 gaps under 4 eV, HSE06 with the coupling was 0.2 eV narrower than measured on average, and it can be 1 eV narrower in an ionic crystal.", "Coordinates of k are in the reciprocal axes of the conventional cell."], "structure": {"cell": {"a": 4.271, "b": 23.837, "c": 7.096}, "sites": [["Y", "4b", 0.25, 0.1685, 0], ["Al", "4b", 0.25, 0.3772, 0.0767], ["Te", "4b", 0.25, 0.0705, 0.7181], ["Te", "4b", 0.25, 0.2771, 0.24], ["Te", "4b", 0.25, 0.393, 0.7169]], "relaxed_in": "r²SCAN+rVV10", "starting_structure": "a calculated one from the Alexandria database"}, "values": {"band_gap_eV": 1.62, "gap_type": "indirect, but nearly direct", "valence_top_at": "Γ", "conduction_bottom_at": "zone-boundary point k = (0, 1, 0)", "least_direct_gap_eV": 1.65, "least_direct_gap_at": "Γ", "band_gap_with_spin_orbit_eV": 1.42, "least_direct_gap_with_spin_orbit_eV": 1.45}, "ground_state": {"method": "r²SCAN+rVV10", "program": "dft", "energy_above_hull_meV_per_atom": 38, "band_gap_eV": 1.3, "band_gap_with_spin_orbit_eV": 1.12, "magnetic_order": "none"}, "notes_on_the_results": {"notes": ["At their nearest, the two edges' k-points lie 0.26 Å⁻¹ apart."]}, "run_times": {"this_property": ["HSE06 single point with band energies, 2 runs (10 atoms): 15 s (12 k-points, bands at 1 k-point) and 43 s (56 k-points, bands at 2 k-points) on 16 vCPUs (AMD EPYC).", "HSE06+SOC single point with band energies (10 atoms, 12 k-points, bands at 1 k-point): 2.1 min on 16 vCPUs (AMD EPYC).", "Together these used 49 vCPU-minutes."]}}